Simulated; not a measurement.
{"formula": "SnS", "space_group": "Pnma", "property": "refractive index and optical absorption", "method": {"name": "r²SCAN+rVV10 by independent particles, moved to HSE06's gap, without excitons, local fields, phonons or spin–orbit coupling", "program": "dft", "known_error": "In our tests on 54 crystals with direct gaps over 1.2 eV, it missed the refractive index measured below the gap by 3% on average, while Abbe numbers were about a quarter too high, and absorption near the edge was often only half the measured."}, "notes": ["Local fields would lower the index and the absorption most for light polarised perpendicular to its layers. In our tests on four layered semiconductors, that index less the one within the layers was 0.2 to 0.6 too high, so a large birefringence may be half the real one, and a small one many times too small or of the wrong sign.", "Coordinates of k are in the reciprocal axes of the conventional cell.", "The remaining notes are on the crystal's structure and ground state.", "A crystal with this formula and space group has been made, but this one began from another, predicted structure, and needn't have the same arrangement of atoms."], "caution": "Some of these results are doubtful; see the notes after them.", "structure": {"cell": {"a": 8.415, "b": 3.935, "c": 5.91}, "sites": [["Sn", "4c", 0.119, 0.25, 0.1781], ["S", "4c", 0.1735, 0.25, 0.618]], "relaxed_in": "r²SCAN+rVV10", "starting_structure": "a calculated one from the Alexandria database"}, "values": {"refractive_index_at_long_wavelengths": 3.52, "electronic_permittivity": 12.4, "refractive_index_at_589_nm": 4.35, "refractive_index_at_589_nm_by_polarisation": {"along a": 4.12, "along b": 4.66, "along c": 4.26}, "birefringence_at_long_wavelengths": 0.072, "birefringence_at_589_nm": 0.536, "abbe_number": null, "onset_of_direct_absorption_at_1_per_μm_eV": 1.42, "onset_above_band_gap_eV": 0.74, "onset_of_direct_absorption_at_10_per_μm_eV": 2.07, "direct_absorption_at_589_nm_per_μm": 10, "efficiency_of_an_ideal_solar_cell_0.5_μm_thick_by_direct_absorption_percent": 11.2}, "measured": ["Measured: electronic permittivity 19 (single crystal, along b, 300 K, oscillator fit to polarised far-infrared reflectivity).", "Measured on SnS (Pnma): refractive index 3.6 (single crystal, doped, infrared reflectivity)."], "ground_state": {"method": "r²SCAN+rVV10", "program": "dft", "energy_above_hull_meV_per_atom": 11, "magnetic_order": "none"}, "notes_on_the_results": {"notes": ["Every transition is moved up by 0.23 eV, which makes the least direct gap 1.38 eV, as in HSE06. The band gap in HSE06 is 0.67 eV, and without phonons nothing is absorbed between the two.", "The transition across r²SCAN+rVV10's least direct gap, at a point near k = (0.06, 0, 0.21), is allowed: its Kane energy 2|p|²/m is 1.54 eV, as a mean over polarisations (2.3 along a, 0.00 along b and 2.3 along c).", "Some polarisation reaches 1 per μm at 1.40 eV, and at 1.53 eV all of them do, a spread of 0.13 eV. By axis, it is first reached at 1.40 eV along a, 1.53 eV along b and 1.40 eV along c.", "Up to 8 eV, the mean ε₂, smoothed, has peaks of 18 at 2.7 eV and 16 at 4.2 eV.", "Light of 589 nm lies above the direct gap, so the index there is the real part of a complex one, which we haven't tested and which can change fast with the wavelength. The mean index rises by 0.6308 from 656 to 486 nm, for an Abbe number of 5.3, which doesn't count, since the crystal absorbs at or near those wavelengths.", "Sunlight (AM1.5G) offers 61.1 mA/cm² above the band gap of 0.67 eV, of which a film 500 nm thick on a mirror, with no reflection at its front, absorbs 31.9 by direct transitions. With only the radiative loss of a perfect absorber with that gap, a film's efficiency would be 11.2%. With so indirect a gap a real film also absorbs with a phonon's help, as silicon does, and could be far more efficient.", "The onsets share the error of HSE06's gap. In our tests on 27 semiconductors to which it gave under 1 eV, HSE06 missed the measured gap by 0.2 eV on average.", "The remaining notes are on the crystal's structure and ground state.", "The crystal lies 11 meV per atom above another structure of this formula, a measured one (COD 8104281) in space group Pnma too but with its atoms arranged differently.", "In r²SCAN+rVV10, a gap as narrow as this crystal's is often half the real one, or less."]}, "run_times": {"this_property": ["HSE06 single point with band energies (8 atoms, 108 k-points, bands at 4 k-points): 19 s on 16 vCPUs (AMD EPYC).", "r²SCAN+rVV10 single point with independent-particle optics, 2 runs (8 atoms, 168 k-points): 22 s (1 k-point for the optics, 13 empty bands) and 7.1 min (37 empty bands) on 4 vCPUs (AMD EPYC).", "Together these used 35 vCPU-minutes."]}}